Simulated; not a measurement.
{"formula": "Ti2FeP", "space_group": "P2_1/m", "property": "relaxed structure and formation energy", "method": {"name": "r²SCAN", "program": "dft", "known_error": "On magnetic metals in our tests, it missed measured formation enthalpies by 0.08 eV per atom and volumes by 2% on average. Its competing phases and elements may have used any of our builds. Put on one zero, their energies agreed within 0.13 meV per atom in nine of ten, but about one magnetic run in fifty ended in another state."}, "notes": ["A learned potential took the relaxation's first steps, and DFT finished it. No distortion of lower symmetry was looked for, except any that an order of spins or orbitals brings, so the crystal may be unstable against one.", "The hull is built from a list of measured and predicted phases of these elements, in the same method. Most of those were relaxed by a learned potential and then loosely by DFT, which in a few left the potential's cell as it was.", "In our tests the cohesive energies of 22 transition metals missed by 0.4 eV per atom on average, and a compound carries its elements' errors in proportion.", "The states at the Fermi level are averaged over about 0.1 eV.", "A label such as Ti1 counts that element's sites, in the structure's order.", "The formation energy is relative to ω-Ti (lower in r²SCAN than its usual form), ferromagnetic bcc Fe and black P (measured enthalpies usually start from red P or else from white P, which lies higher).", "Our list of phases has no other structure of this formula, so none was compared.", "r²SCAN puts the magnetic metals Cr, Fe and Co too low in energy beside many of their compounds, so one that has been made can seem unstable, most of all where that element is among its competing phases. In our tests, the formation energies of CoSb, Co₂P, Zr₂Co, HfCo₂, FeGe, FeSi and Cr₃Si lay about 0.1 to 0.2 eV per atom above measured ones, but those of Pt's alloys with Cr or Fe (CrPt₃, FePt, FePt₃ and Fe₃Pt) lay about as far below.", "r²SCAN can give a metal moments that are too large, or that the real one lacks, and can choose the wrong order."], "values": {"formation_energy_eV_per_atom": -0.71, "energy_above_hull_meV_per_atom": 180, "cohesive_energy_eV_per_atom": 5.06, "band_gap_eV": 0.0, "states_at_fermi_level_per_eV_per_atom": 0.56, "unenhanced_sommerfeld_coefficient_mJ_per_K2_per_mol_of_atoms": 1.32, "density_g_per_cm3": 5.36, "volume_Å3_per_atom": 14.14, "magnetic_order": "antiferromagnetic", "kind_of_order_is_decided_in_this_method": true, "net_moment_μB_per_formula_unit": 0.0, "dimensions_of_bonding": 3, "is_polar": false, "nearest_neighbours_Å": {"Fe–P": 2.28, "Ti–Fe": 2.48}, "neighbours": {"Ti1": "3 Fe (2 at 2.48 and 1 at 2.74 Å), 4 P (2 at 2.57, 1 at 2.58 and 1 at 2.72 Å) and 8 Ti at 3.15 to 3.42 Å", "Ti2": "4 Fe (1 at 2.49, 2 at 2.56 and 1 at 2.85 Å), 3 P (2 at 2.57 and 1 at 2.72 Å) and 8 Ti at 3.09 to 3.42 Å", "Fe": "2 P at 2.28 Å and 7 Ti at 2.48 to 2.85 Å", "P": "2 Fe at 2.28 Å (97° apart) and 7 Ti (4 at 2.57, 1 at 2.58 and 2 at 2.72 Å)"}, "shortest_distances_of_other_pairs_Å": {"Fe–Fe": 3.42}, "lowest_mixture_of_other_formulas": [{"formula": "Ti7P4", "space_group": "C2/m", "share_of_atoms": 0.55, "formation_energy_eV_per_atom": -1.225, "structure_is_from": "the Materials Project"}, {"formula": "TiFe2", "space_group": "Fd-3m", "share_of_atoms": 0.3, "formation_energy_eV_per_atom": -0.218, "structure_is_by_analogy": true}, {"formula": "TiFeP", "space_group": "P-62m", "share_of_atoms": 0.15, "formation_energy_eV_per_atom": -1.001, "structure_is_from": "the Materials Project"}], "energy_above_that_mixture_meV_per_atom": 180}, "structure": {"cell": {"a": 4.96, "b": 3.418, "c": 7.084, "beta": 109.61}, "sites": [["Ti", "2e", 0.2115, 0.25, 0.4259], ["Ti", "2e", 0.7247, 0.25, 0.9314], ["Fe", "2e", 0.115, 0.25, 0.7844], ["P", "2e", 0.6303, 0.25, 0.2878]], "relaxed_in": "r²SCAN", "before_relaxation": {"source": "a guess, made by putting other elements into a known structure and scaling its cell", "space_group": "P2_1/m", "cell": {"a": 4.959, "b": 3.431, "c": 7.081, "beta": 109.33}, "sites": [["Ti", "2e", 0.2039, 0.25, 0.4183], ["Ti", "2e", 0.7276, 0.25, 0.9365], ["Fe", "2e", 0.1402, 0.25, 0.7893], ["P", "2e", 0.6383, 0.25, 0.2889]]}}, "notes_on_the_results": {"notes": ["Through its 4 P, Ti1 shares edges with 5 Ti, and corners with 14 Ti (Ti–P–Ti 76 to 152°). Through its 3 P, Ti2 shares edges with 3 Ti, and corners with 12 Ti (Ti–P–Ti 76 to 152°). That count leaves out Fe.", "The TiFe₂ in the mixture lies 7 meV per atom below a measured form, which is in space group P6_3/mmc (COD 1539904)."]}, "run_times": {"relaxation_and_ground_state": ["The learned potential PET-OMat, first guess at the structure, which DFT may not use (8 atoms): 12 s on 4 vCPUs (Intel Xeon).", "r²SCAN single point, 2 runs (8 atoms): 13 s (96 k-points, spin-polarised) and 14 s (378 k-points, light settings) on 4 vCPUs (AMD EPYC).", "r²SCAN single point, 20 runs (spin-polarised): from 7 s (16 atoms, 192 k-points, light settings) to 43 s (16 atoms, 384 k-points) on 16 vCPUs (AMD EPYC), summing to 5.1 min.", "r²SCAN relaxation, 3 runs (spin-polarised): from 27 s (8 atoms, 336 k-points, 7 steps) to 44 s (16 atoms, 160 k-points, 9 steps) on 16 vCPUs (AMD EPYC), summing to 99 s.", "r²SCAN single point, 3 runs (8 atoms, spin-polarised, light settings): from 21 s (378 k-points) to 28 s (336 k-points) on 16 vCPUs (AMD EPYC), summing to 70 s.", "r²SCAN single point with band energies (16 atoms, 384 k-points, bands at 270 k-points, spin-polarised): 42 s on 16 vCPUs (AMD EPYC).", "Together these used 2.3 vCPU-hours."]}}